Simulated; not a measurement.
{"material": "amorphous SiO₂/largely crystalline HfO₂ with an oxide layer of 50% Gd and 50% Ge", "family": "dipole layers between amorphous silica and largely crystalline hafnia", "design": {"dopant": "Ge", "codopant": "Gd", "share": 50}, "added_cations_1e14_per_cm2": {"Gd": 3.63, "Ge": 3.63}, "method": "Learned potentials made this structure. NEP89 quenched the two films, and PET-MAD relaxed them, and then, with every mass set to 25 u, melted the middle of the stack at 5000 K, held it at 3200 K for 4.5 ps, cooled it to 1400 K in 9 ps and then to 100 K, and relaxed it. r²SCAN in VASP at 420 eV (PAW, Γ point, dipole correction) then relaxed it for up to 12 steps, towards 0.12 eV/Å. Atoms tagged 0 stayed where the potentials put them, and those tagged 2 moved as one body. A threshold shift is the vacuum step of a blank, which is the same stack with a layer of HfO₂, less this stack's. The learned potential is poor for open 4f shells, so it melted Y in place of Gd, and only the DFT relaxation tells the two apart. There Gd is trivalent, with its 4f electrons held in the core, so their levels are left out of the gap. Our DFT code has no PAW file of Eu, Gd or Yb with 4f in the core, so VASP calculated these cells. The undoped ones are our DFT code's.", "check_against_measurements": "This method missed its check: for six elements, differences between mean shifts were 0.32 V off, where 0.25 was allowed and predicting no change gives 0.44. That supports a large change's direction, and not its size. The other quantities are unchecked. Measured with Gd alone, in other stacks: about −0.35 V from a cap of unknown dose, though +0.11 V without the gate's silicon overlayer (Caraveo-Frescas et al., Applied Physics Letters, 2012). No measured shift was compared for Ge.", "limits": "There is no silicon channel, gate metal or fixed charge, and the layer was put at the interface by hand. The potentials have no explicit long-range electrostatics. PET-MAD's energies favour large dipoles more than r²SCAN's do, so it probably exaggerates differences between layers. The slab's free faces can set its gap. The melt's height is fixed by an assumed volume for each oxide, which the added thickness mostly repeats.", "note": "This is one small glass. Its step scatters from glass to glass by 0.6 to 1.2 V, depending on the layer, so only the mean of many is a prediction. A state's shares are of its weight inside VASP's PAW spheres, and another division would give other shares.", "zero_of_the_shifts": "The blank only adds HfO₂ to HfO₂, which should shift nothing, yet its vacuum step lies 0.26 ± 0.05 V from that of the stack with no layer, for an unknown cause. So the zero of these shifts is unsure by about that much, and those from the blank were mostly more negative than the measured ones.", "threshold_shift_of_all_cells_V": {"mean": -0.28, "standard_error": 0.069, "cells": 125, "mean_from_the_stack_with_no_layer": -0.024}, "r2SCAN": {"vacuum_step_hafnia_less_silica_eV": -1.365, "slab_gap_eV": 3.994, "highest_filled_state_shares": {"O": 0.94, "Si": 0.0, "Hf": 0.03, "Ge": 0.01, "Gd": 0.02}, "lowest_empty_state_shares": {"O": 0.15, "Si": 0.0, "Hf": 0.85, "Ge": 0.0, "Gd": 0.0}, "threshold_shift_V": -0.031, "largest_force_left_eV_per_angstrom": 0.184, "dopants": {"Gd": {"effective_coordination_number": 5.41, "oxygen_bond_angstrom": 2.293, "share_of_its_oxygens_on_Si": 0.28, "share_of_its_oxygens_on_Hf": 0.67}, "Ge": {"effective_coordination_number": 4.15, "oxygen_bond_angstrom": 1.775, "share_of_its_oxygens_on_Si": 0.12, "share_of_its_oxygens_on_Hf": 0.69}}, "Si_O_Si_bridges": 44, "oxygens_on_one_Si": 8, "O_O_bonds": 0}, "structure_from_the_learned_potentials": {"cell_angstrom": [10.5, 10.5, 29.0], "elements": "O O Si O Si O O O O O Si Si O O O O O O O Si O O Si O O O O O Si O O O O Si O Si O Si O O Si O O O Si O O O Si O Si Si Si Si Si O O O O O O O O O Si Si Si Si O Si O Si O O O Hf O O O O O O O Hf Hf O O O O O Hf Hf O O O O O O Hf Hf O O Hf O Hf O O Hf Hf O Hf Hf O O Hf O Hf O O Hf O O O O O O Hf O Hf O O Hf O O O Hf O Hf Hf O O Hf Hf O O O Ge O Gd Gd Gd O Gd Ge O Ge O O O O Ge O O O O O", "tags": "1110110010000111110001001100101010111010100110110100000000110000011111112122121211122221112122111121111112211221122212222121222211221112112221121111111111111111111111", "positions_angstrom": [[1.268, 3.537, 11.382], [10.314, 4.042, 9.263], [2.007, 0.546, 9.325], [2.556, 7.418, 8.56], [0.175, 2.861, 10.341], [4.436, 7.044, 16.396], [2.048, 0.667, 7.733], [3.734, 3.728, 5.8], [1.582, 9.54, 9.718], [0.396, 8.59, 7.516], [4.088, 7.032, 8.21], [5.14, 9.681, 6.681], [4.251, 5.845, 7.123], [2.675, 0.867, 12.654], [5.005, 10.469, 11.888], [7.118, 3.832, 12.228], [0.111, 7.338, 9.729], [1.017, 6.05, 11.735], [7.866, 5.01, 7.411], [4.957, 4.532, 6.484], [5.914, 10.472, 7.883], [8.224, 0.043, 9.18], [1.022, 4.642, 8.374], [4.654, 8.32, 7.42], [6.787, 1.677, 10.63], [6.355, 8.962, 10.078], [7.579, 8.41, 7.712], [7.849, 2.363, 8.15], [0.297, 9.759, 15.748], [9.134, 9.117, 5.639], [1.543, 9.804, 14.725], [1.551, 3.405, 7.462], [7.148, 4.381, 9.737], [1.189, 8.236, 8.864], [6.809, 8.96, 12.784], [10.188, 6.839, 11.226], [4.546, 7.929, 11.715], [7.139, 3.821, 8.23], [3.548, 5.385, 11.576], [9.204, 5.132, 5.268], [2.029, 4.984, 11.087], [6.347, 9.361, 5.606], [3.873, 10.435, 6.008], [2.151, 5.049, 9.454], [5.733, 9.064, 11.589], [7.524, 7.031, 5.524], [6.261, 6.092, 11.578], [0.877, 1.568, 9.758], [2.306, 0.413, 6.15], [3.374, 0.946, 10.077], [7.704, 5.474, 5.862], [7.001, 9.549, 8.706], [0.225, 5.644, 5.655], [2.143, 3.384, 5.92], [7.676, 8.526, 6.086], [5.615, 3.677, 7.701], [6.231, 4.824, 5.456], [2.024, 1.841, 5.416], [4.832, 6.523, 9.521], [9.192, 2.258, 10.627], [0.423, 7.21, 5.199], [0.58, 5.734, 7.249], [1.295, 9.807, 5.484], [1.266, 4.502, 5.091], [0.193, 8.676, 5.924], [4.728, 6.434, 11.13], [7.418, 5.03, 11.166], [8.064, 1.591, 9.629], [8.863, 5.763, 11.312], [6.311, 2.414, 12.0], [4.68, 2.515, 11.806], [3.875, 1.098, 11.61], [9.197, 6.817, 22.074], [6.938, 8.429, 15.449], [7.448, 9.57, 23.848], [5.7, 8.281, 23.468], [3.983, 10.437, 20.249], [2.202, 4.297, 21.885], [7.478, 8.175, 20.323], [3.952, 1.887, 23.907], [0.584, 2.874, 19.849], [9.248, 2.208, 18.25], [5.573, 0.006, 18.203], [9.204, 3.039, 23.473], [0.449, 0.453, 22.374], [5.706, 4.289, 21.888], [0.453, 1.887, 23.902], [2.711, 7.786, 18.844], [0.31, 0.211, 20.008], [7.477, 2.936, 19.756], [9.198, 8.282, 23.467], [9.156, 9.232, 19.799], [3.945, 9.572, 23.842], [7.449, 7.13, 23.895], [3.905, 5.382, 20.229], [9.348, 9.345, 15.035], [4.336, 3.996, 15.658], [7.499, 5.438, 20.12], [7.449, 5.698, 22.368], [7.35, 1.359, 18.114], [7.456, 0.23, 20.217], [5.603, 5.101, 18.233], [5.868, 9.448, 19.852], [0.295, 8.556, 16.919], [2.055, 9.356, 19.81], [3.947, 7.132, 23.894], [3.95, 4.327, 23.84], [3.992, 1.297, 18.612], [2.508, 3.698, 16.145], [0.445, 9.573, 23.839], [3.948, 5.7, 22.368], [9.303, 3.867, 19.605], [9.691, 4.942, 17.905], [7.454, 1.885, 23.909], [3.95, 0.453, 22.38], [0.451, 4.328, 23.836], [4.068, 6.379, 18.262], [5.703, 9.54, 21.89], [2.2, 6.82, 22.07], [5.704, 3.036, 23.475], [2.202, 1.568, 22.086], [5.515, 7.605, 19.106], [5.699, 6.814, 22.078], [0.419, 8.228, 20.028], [2.197, 9.543, 21.884], [9.202, 4.292, 21.885], [2.202, 3.039, 23.47], [5.703, 1.564, 22.093], [8.688, 8.268, 16.708], [2.308, 0.118, 18.282], [9.2, 1.568, 22.089], [7.451, 0.451, 22.381], [3.88, 2.737, 20.056], [8.373, 9.901, 17.975], [2.212, 2.086, 15.113], [2.198, 8.284, 23.464], [0.547, 5.373, 20.202], [5.688, 3.881, 19.733], [0.449, 5.702, 22.363], [7.454, 4.326, 23.843], [9.194, 9.543, 21.888], [0.619, 1.405, 18.309], [2.251, 4.058, 19.773], [0.45, 7.132, 23.89], [0.83, 4.715, 15.69], [7.198, 6.806, 17.27], [9.643, 4.933, 16.083], [0.173, 0.653, 16.543], [0.665, 6.724, 18.426], [8.251, 7.516, 13.637], [6.428, 3.484, 15.09], [8.449, 3.866, 15.545], [6.326, 10.484, 14.651], [2.713, 0.584, 14.408], [7.001, 1.454, 16.17], [7.229, 6.835, 19.084], [2.395, 5.172, 18.006], [2.359, 2.613, 17.928], [9.761, 7.96, 12.245], [5.567, 2.49, 18.181], [6.048, 6.889, 15.852], [9.014, 7.445, 18.625], [6.576, 5.866, 14.579], [4.273, 0.129, 14.97], [9.269, 6.606, 15.552], [6.552, 1.811, 13.472]]}, "structure_after_r2SCAN": {"cell_angstrom": [10.5, 10.5, 29.0], "elements": "O O Si O Si O O O O O Si Si O O O O O O O Si O O Si O O O O O Si O O O O Si O Si O Si O O Si O O O Si O O O Si O Si Si Si Si Si O O O O O O O O O Si Si Si Si O Si O Si O O O Hf O O O O O O O Hf Hf O O O O O Hf Hf O O O O O O Hf Hf O O Hf O Hf O O Hf Hf O Hf Hf O O Hf O Hf O O Hf O O O O O O Hf O Hf O O Hf O O O Hf O Hf Hf O O Hf Hf O O O Ge O Gd Gd Gd O Gd Ge O Ge O O O O Ge O O O O O", "tags": "1110110010000111110001001100101010111010100110110100000000110000011111112122121211122221112122111121111112211221122212222121222211221112112221121111111111111111111111", "positions_angstrom": [[1.261, 3.507, 11.364], [10.306, 4.044, 9.259], [1.96, 0.559, 9.319], [2.556, 7.418, 8.56], [0.144, 2.852, 10.336], [4.405, 6.964, 16.372], [2.048, 0.667, 7.733], [3.734, 3.728, 5.8], [1.582, 9.542, 9.716], [0.396, 8.59, 7.516], [4.088, 7.032, 8.21], [5.14, 9.681, 6.681], [4.251, 5.845, 7.123], [2.618, 0.905, 12.623], [4.919, 10.45, 11.82], [7.094, 3.798, 12.216], [0.121, 7.322, 9.723], [0.989, 6.018, 11.74], [7.866, 5.01, 7.411], [4.957, 4.532, 6.484], [5.914, 10.472, 7.883], [8.226, 0.034, 9.19], [1.022, 4.642, 8.374], [4.654, 8.32, 7.42], [6.755, 1.663, 10.593], [6.326, 8.948, 10.058], [7.579, 8.41, 7.712], [7.849, 2.363, 8.15], [0.242, 9.688, 15.66], [9.134, 9.117, 5.639], [1.487, 9.78, 14.632], [1.551, 3.405, 7.462], [7.155, 4.387, 9.735], [1.189, 8.236, 8.864], [6.744, 8.96, 12.753], [10.185, 6.838, 11.22], [4.506, 7.908, 11.696], [7.139, 3.821, 8.23], [3.533, 5.36, 11.586], [9.204, 5.132, 5.268], [2.017, 4.962, 11.092], [6.347, 9.361, 5.606], [3.873, 10.435, 6.008], [2.14, 5.054, 9.461], [5.675, 9.059, 11.555], [7.524, 7.031, 5.524], [6.244, 6.075, 11.585], [0.78, 1.541, 9.715], [2.306, 0.413, 6.15], [3.305, 1.032, 10.062], [7.704, 5.474, 5.862], [7.001, 9.549, 8.706], [0.225, 5.644, 5.655], [2.143, 3.384, 5.92], [7.676, 8.526, 6.086], [5.615, 3.677, 7.701], [6.231, 4.824, 5.456], [2.024, 1.841, 5.416], [4.82, 6.5, 9.522], [9.152, 2.282, 10.639], [0.423, 7.21, 5.199], [0.58, 5.734, 7.249], [1.295, 9.807, 5.484], [1.266, 4.502, 5.091], [0.193, 8.676, 5.924], [4.708, 6.409, 11.131], [7.404, 5.011, 11.176], [8.057, 1.585, 9.624], [8.837, 5.767, 11.355], [6.299, 2.374, 11.979], [4.67, 2.507, 11.814], [3.824, 1.12, 11.589], [9.21, 6.66, 21.968], [6.89, 8.342, 15.407], [7.461, 9.413, 23.742], [5.713, 8.124, 23.362], [3.997, 10.312, 20.147], [2.215, 4.141, 21.779], [7.496, 8.07, 20.233], [3.964, 1.73, 23.801], [0.596, 2.748, 19.751], [9.253, 2.093, 18.204], [5.572, -0.123, 18.104], [9.217, 2.882, 23.366], [0.462, 0.297, 22.268], [5.718, 4.132, 21.782], [0.466, 1.731, 23.795], [2.732, 7.667, 18.76], [0.318, 0.08, 19.926], [7.474, 2.821, 19.676], [9.211, 8.125, 23.361], [9.178, 9.104, 19.707], [3.958, 9.415, 23.736], [7.462, 6.973, 23.789], [3.922, 5.239, 20.144], [9.283, 9.27, 14.972], [4.311, 3.907, 15.641], [7.517, 5.312, 20.042], [7.462, 5.542, 22.262], [7.369, 1.257, 18.086], [7.447, 0.106, 20.131], [5.624, 4.98, 18.156], [5.872, 9.327, 19.753], [0.261, 8.47, 16.808], [2.061, 9.224, 19.713], [3.96, 6.975, 23.788], [3.962, 4.17, 23.734], [3.99, 1.17, 18.514], [2.486, 3.674, 16.111], [0.458, 9.416, 23.733], [3.961, 5.544, 22.262], [9.305, 3.742, 19.52], [9.612, 4.815, 17.819], [7.466, 1.728, 23.803], [3.963, 0.297, 22.274], [0.464, 4.171, 23.73], [4.087, 6.259, 18.224], [5.716, 9.383, 21.784], [2.213, 6.663, 21.964], [5.717, 2.879, 23.369], [2.215, 1.411, 21.98], [5.518, 7.468, 19.076], [5.712, 6.657, 21.972], [0.43, 8.103, 19.888], [2.21, 9.387, 21.778], [9.215, 4.136, 21.779], [2.215, 2.882, 23.364], [5.716, 1.408, 21.987], [8.649, 8.179, 16.632], [2.299, 0.006, 18.21], [9.213, 1.411, 21.982], [7.464, 0.294, 22.275], [3.864, 2.602, 19.959], [8.366, 9.8, 17.911], [2.052, 2.111, 15.048], [2.211, 8.127, 23.358], [0.552, 5.235, 20.098], [5.68, 3.746, 19.647], [0.462, 5.546, 22.257], [7.467, 4.169, 23.737], [9.206, 9.386, 21.782], [0.627, 1.292, 18.231], [2.247, 3.918, 19.689], [0.463, 6.975, 23.784], [0.859, 4.796, 15.729], [7.18, 6.72, 17.202], [9.627, 4.863, 15.988], [0.134, 0.565, 16.484], [0.677, 6.588, 18.25], [8.179, 7.446, 13.546], [6.437, 3.418, 15.04], [8.539, 3.75, 15.332], [6.263, 10.428, 14.685], [2.612, 0.617, 14.375], [7.014, 1.409, 16.149], [7.248, 6.719, 19.015], [2.444, 5.035, 17.943], [2.354, 2.494, 17.834], [9.742, 7.982, 12.204], [5.571, 2.356, 18.138], [6.01, 6.798, 15.805], [9.01, 7.336, 18.525], [6.525, 5.77, 14.53], [4.183, 0.228, 14.986], [9.218, 6.532, 15.48], [6.568, 1.724, 13.423]]}, "run_times": ["melt and quench of 2 cells with the learned potential PET-MAD, 64 runs (166 atoms): 2,104 to 4,694 s each on 4 vCPUs (AMD EPYC, Intel Xeon).", "r²SCAN relaxation in VASP, 128 runs (166 atoms): 551 to 18,823 s each on 16 vCPUs (AMD EPYC, Intel Xeon).", "HSE06 single point in VASP, 4 runs (166 atoms): 1,430 to 2,333 s each on 16 vCPUs (AMD EPYC, Intel Xeon)."]}